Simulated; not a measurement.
{"formula": "HfO2", "space_group": "Pca2_1", "property": "Seebeck coefficient against doping and temperature", "of": {"carriers": "holes"}, "method": {"name": "Boltzmann equation at a constant relaxation time, on HSE06's bands with spin–orbit coupling, as our own script fitted them to its levels and r²SCAN's", "program": "The DFT code and BoltzTraP2 26.3.1", "known_error": "In our only tests with gaps over 1 eV in r²SCAN, on three oxides and TiCoSb, whose gaps reach 2.2 eV, it fell short of all 14 measured coefficients, typically by a third."}, "notes": ["BoltzTraP2 interpolated the bands from 331 k-points that symmetry leaves distinct, and misses further points near the edges by about 3 meV.", "Each mass is that of one parabolic band with as many holes and the same conductivity or Seebeck coefficient.", "The values without an axis are for grains of all orientations side by side.", "While one sign of carrier conducts, the coefficient depends on how the relaxation time changes with energy, and not on its length. The second set of values has scattering in proportion to the density of states, which in doped crystals missed measurements by more, nearly always falling short, and sometimes had the wrong sign.", "Doping only moves the Fermi level in the static crystal's bands, which is crude at 10²¹ per cm³. Phonon drag and polarons are left out, and whether the crystal can be so doped or so heated isn't calculated.", "The remaining notes are on the crystal's structure and ground state.", "The gap in r²SCAN is typically 20 to 30% too narrow, by our tests."], "caution": "Some of these results are doubtful; see the notes after them.", "values": {"net_doping_per_cm3": [1e+18, 1e+19, 1e+20, 1e+21], "seebeck_coefficient_microvolt_per_K": {"300 K": [630, 433, 247, 112], "600 K": [762, 564, 369, 194], "900 K": [829, 631, 434, 245]}, "seebeck_coefficient_with_scattering_by_density_of_states_microvolt_per_K": {"300 K": [539, 342, 156, 32], "600 K": [656, 458, 264, 100], "900 K": [732, 534, 337, 157]}, "seebeck_coefficient_by_axis_microvolt_per_K": {"a": {"300 K": [635, 438, 252, 118], "600 K": [768, 570, 375, 197], "900 K": [827, 629, 432, 240]}, "b": {"300 K": [622, 425, 235, 90], "600 K": [768, 570, 376, 215], "900 K": [872, 674, 478, 296]}, "c": {"300 K": [622, 425, 239, 105], "600 K": [743, 545, 350, 172], "900 K": [809, 611, 414, 225]}}, "conductivity_over_relaxation_time_1e18_per_ohm_m_s": {"300 K": [0.014, 0.14, 1.4, 11], "600 K": [0.011, 0.11, 1.1, 9.5], "900 K": [0.0087, 0.087, 0.86, 8.1]}, "conductivity_over_relaxation_time_by_axis_1e18_per_ohm_m_s": {"a": {"300 K": [0.026, 0.26, 2.5, 22], "600 K": [0.021, 0.21, 2.1, 19], "900 K": [0.017, 0.17, 1.7, 16]}, "b": {"300 K": [0.0051, 0.051, 0.5, 3.5], "600 K": [0.0037, 0.037, 0.36, 3.1], "900 K": [0.0034, 0.034, 0.33, 3.3]}, "c": {"300 K": [0.011, 0.11, 1.0, 8.1], "600 K": [0.0076, 0.076, 0.74, 6.3], "900 K": [0.0056, 0.056, 0.55, 5.0]}}, "fermi_level_below_the_valence_band_top_eV": {"300 K": [-0.12, -0.06, 0.01, 0.1], "600 K": [-0.32, -0.2, -0.07, 0.06], "900 K": [-0.54, -0.36, -0.18, 0.01]}, "conductivity_mass_in_electron_masses": {"300 K": [2.0, 2.0, 2.1, 2.6], "600 K": [2.6, 2.6, 2.7, 3.0], "900 K": [3.2, 3.2, 3.3, 3.5]}, "seebeck_mass_in_electron_masses": {"300 K": [2.9, 2.9, 3.1, 4.1], "600 K": [4.0, 4.0, 4.1, 4.5], "900 K": [4.5, 4.5, 4.5, 4.7]}, "highest_power_factor_over_relaxation_time_1e10_W_per_m_K2_s": {"300 K": 14, "600 K": 35, "900 K": 49}, "doping_at_that_power_factor_per_cm3": {"300 K": 1e+21, "600 K": 1e+21, "900 K": 1e+21}, "seebeck_coefficient_at_that_power_factor_microvolt_per_K": {"300 K": 112, "600 K": 194, "900 K": 245}, "gap_of_these_bands_eV": 6.04}, "structure": {"cell": {"a": 5.247, "b": 5.03, "c": 5.059}, "sites": [["Hf", "4a", 0.0325, 0.233, 0], ["O", "4a", 0.133, 0.43, 0.3604], ["O", "4a", 0.2321, 0.9612, 0.7499]], "relaxed_in": "r²SCAN", "starting_structure": "a calculated one from the Materials Project"}, "ground_state": {"method": "r²SCAN", "program": "dft", "energy_above_hull_meV_per_atom": 20, "magnetic_order": "none"}, "notes_on_the_results": {"notes": ["The bands are r²SCAN's, corrected by a fit to HSE06's own levels at 42 k-points. Near the edges the fit misses a point that is left out of it by about 4 meV, on average.", "The bands have a gap of 6.05 eV, against a gap of 4.89 eV in r²SCAN with spin–orbit coupling.", "Within 0.3 eV of their top, the valence bands have maxima at Γ (one valley), at Γ (one valley, 0.04 eV lower), at a point near k = (0, 0.4, 0) (2 valleys, 0.17 eV lower) and at Γ (one valley, 0.19 eV lower). Here k is in the reciprocal axes of the conventional cell. Valleys with a barrier of under 15 meV between them count as one.", "The highest power factor is sought among the dopings of 10¹⁷ to 10²¹ per cm³ that give the coefficient the carriers' own sign, and leave the Fermi level within 0.5 eV of the gap. At 300, 600 and 900 K it is still rising at one of those limits.", "The remaining notes are on the crystal's structure and ground state.", "The crystal lies 20 meV per atom above another structure of this formula, a measured one (COD 1528988) in space group P2_1/c."]}, "run_times": {"this_property": ["r²SCAN+SOC single point with band energies, 7 runs (12 atoms, 96 k-points): from 22 s (bands at 12 k-points) to 72 s (bands at 63 k-points) on 16 vCPUs (AMD EPYC), summing to 5.3 min.", "Gaussian-process model of a hybrid's correction to the bands, 3 runs: 3 to 4 s each on 4 vCPUs, summing to 10 s.", "HSE06+SOC single point with band energies, 3 runs (12 atoms, 36 k-points, light settings): from 6.0 min (bands at 12 k-points) to 7.8 min (bands at 9 k-points) on 16 vCPUs, summing to 21 min.", "BoltzTraP2, band interpolation and Boltzmann transport (12 atoms, 26 bands, 331 irreducible k-points): 11 s on 4 vCPUs (Intel Xeon).", "BoltzTraP2, band interpolation and search for valleys (12 atoms, 26 bands, 331 irreducible k-points): 5 s on 4 vCPUs (Intel Xeon).", "Together these used 7.1 vCPU-hours."]}}